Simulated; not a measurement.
{"formula": "UCo4B", "space_group": "P6/mmm", "property": "surface energy and work function", "of": {"face": "(0 0 0 1)", "terminations": ["UCo2, with 3 Co at 1.98 Å beneath it as cut", "3 Co, with UB2 at 1.43 Å beneath it as cut"]}, "method": {"name": "r²SCAN on a slab", "program": "dft", "known_error": "In our r²SCAN tests on four faces of Fe and Ni, work functions were 0.25 to 1.0 eV too low, and Fe's mean surface energy matched measurement; other magnets' are untested."}, "notes": ["The slab was started in the crystal's magnetic order, and no other was tried at the face.", "Its f electrons can settle in other orbitals than the crystal's, which isn't checked directly. In our tests that moved a metal's surface energy by about 0.1 J/m², and made an oxide's far too high.", "The surface stress is rough: in our test on one face of a metal, it went from 0.8 to 1.9 N/m with the mesh and the thickness.", "The moments are sizes, for each element's outermost atoms, however deep those lie. Each is within a sphere whose radius is about 0.4 of its atom's shortest bond, so a change in that bond at the face changes the value by that alone.", "The cut breaks 28.5 Co–Co (2.44 Å), 28.5 U–Co (3.16 Å) and 4.8 U–U (3.41 Å) bonds per nm², for the two new faces together.", "The slab's two sides differ, so its energy and stress are their means, and any pair of numbers is in the order of the terminations.", "The slab is bare and stoichiometric. A learned potential (PET-OMat) chose its cut and starting positions, from which r²SCAN relaxed it, with its middle held. A reconstruction may have been missed, and no other thickness was tried.", "The values leave out spin–orbit coupling.", "The remaining notes are on the crystal's structure and ground state.", "r²SCAN puts the magnetic metals Cr, Fe and Co too low in energy beside many of their compounds, so one that has been made can seem unstable, most of all where that element is among its competing phases.", "A partly filled 5f shell has several states in r²SCAN, and a calculation can end in one that is up to 0.1 eV per atom above the lowest, with another gap and another ranking of the magnetic orders. In our tests, r²SCAN's volumes for metals with moments on uranium ran from 4% too small to 7% too large.", "DFT can miss strong correlation in the 5f bands of uranium, so the real states at the Fermi level may be quite different.", "r²SCAN can give a metal moments that are too large, or that the real one lacks, and can choose the wrong order."], "caution": "The crystal's structure or ground state is in some doubt; see the notes after the results.", "structure": {"cell": {"a": 4.927, "c": 6.821}, "sites": [["U", "1a", 0, 0, 0], ["U", "1b", 0, 0, 0.5], ["Co", "2c", "1/3", "2/3", 0], ["Co", "6i", 0.5, 0, 0.2904], ["B", "2d", "1/3", "2/3", 0.5]], "relaxed_in": "r²SCAN", "starting_structure": "a calculated one from the Materials Project", "slab": {"atoms": 24, "thickness_A": 13.6, "surface_cell": {"a": 4.93, "b": 4.93, "gamma": 120.0}}}, "values": {"mean_surface_energy_J_per_m2": 2.29, "work_function_eV": [4.11, 4.55], "mean_tensile_surface_stress_averaged_over_directions_N_per_m": 0.3, "outer_atoms_move_out_from_slab_middle_A": [{"U": 0.01, "Co": -0.03}, {"Co": -0.11}], "moment_within_spheres_of_topmost_atoms_μB": [{"U": 2.48, "Co": 1.82}, {"U": 1.82, "Co": 1.04}], "their_moment_within_spheres_in_the_crystal_μB": [{"U": 2.23, "Co": 1.75}, {"U": 1.89, "Co": 0.88}]}, "ground_state": {"method": "r²SCAN", "program": "dft", "energy_above_hull_meV_per_atom": 12, "magnetic_order": "ferrimagnetic"}, "notes_on_the_results": {"notes": ["The remaining notes are on the crystal's structure and ground state.", "The ground state's moments on uranium are the spins alone, without the orbital moments that spin–orbit coupling brings. The real moments on uranium, and their order, may be quite different, and in many such metals they vanish."]}, "run_times": {"this_property": ["The learned potential PET-OMat, first guess at the structure, which DFT may not use (12 atoms): 9 s on 4 vCPUs (AMD EPYC).", "The learned potential PET-OMat, screening and relaxations of candidate slabs, 3 runs (at most 96 atoms): from 1.9 min (1 face) to 5.7 min (12 faces) on 16 vCPUs, summing to 11 min.", "r²SCAN relaxation in a fixed cell, 3 runs (spin-polarised, cell with vacuum): from 31 s (24 atoms, 64 k-points, 4 steps) to 19 min (96 atoms, 16 k-points, 12 steps) on 16 vCPUs (AMD EPYC), summing to 22 min.", "r²SCAN single point, 6 runs (spin-polarised): from 16 s (12 atoms, 1,210 k-points) to 10 min (24 atoms, 825 k-points) on 16 vCPUs (AMD EPYC), summing to 22 min.", "Together these used 14 vCPU-hours.", "These runs were for 3 cuts of its faces together."]}}